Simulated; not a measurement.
{"material": "rutile TiO₂ with 1 Zn for Ti and 1 interstitial Zn in 8 formula units, in the lowest arrangement found, stress-free", "wanted": "its permittivity, soft modes and gap, as a capacitor's dielectric", "series": ["rutile TiO₂ with 1 M for Ti and 1 interstitial M in 8 formula units, in the lowest arrangement found, stress-free: M changes", "rutile TiO₂ with 1 Zn for Ti in 8 formula units, made neutral, in the lowest arrangement found, stress-free: what makes it neutral changes", "rutile TiO₂ with n times 1 Zn for Ti and 1 interstitial Zn, in the lowest arrangement found, stress-free: the share changes"], "method": "Plane-wave PAW DFT in VASP 6.6.1 (a patched build, r10 and r13), at 0 K and without spin, in a neutral periodic cell, Ti₇Zn₂O₁₆. It has a cutoff of 600 eV, mostly the GW potentials, a correction for Pulay stress, and 16 k-points, moved a quarter of a step off Γ. The learned potential PET-MAD relaxed all 3 distinct arrangements of the added and missing atoms. It then searched for distortions from 40 shaken starts, and PBEsol relaxed its lowest 3 minima and went on from the lowest. Each functional relaxed the atoms and the lattice itself, and went on downhill wherever a vibration at Γ was unstable, alone or with a strain, whose stiffness was taken from the learned potential. So only distortions with this cell's period were tried. PBEsol had put 2 other forms of the rutile cell, with up to 7.5% less volume, within 3 meV per formula unit of its own, so r²SCAN+rVV10 and the LDA then relaxed them too. That gave no minimum of this phase over 0.5 meV per formula unit below the one that each functional already had, which may be such a form itself. Since the functionals then had different forms of the rutile cell, PBEsol relaxed another functional's form too. That gave no minimum of this phase over 0.5 meV per formula unit below the one that each functional already had, which may be such a form itself. Force constants are by central differences: along all 72 directions in PBEsol, and along the soft and polar ones (37 in r²SCAN+rVV10 and 44 in the LDA) in the others, with PBEsol's between the rest. Optical permittivities and Born charges are by perturbation theory, which VASP doesn't have for meta-GGAs. So each permittivity that is labelled r²SCAN+rVV10 has that functional's structure and forces, but PBEsol's optical part and Born charges on that structure. For fields of 1 MV/cm, the atoms are relaxed at fixed strain under the field's forces on their zero-field Born charges, with the symmetry that the field leaves. Gaps are on a finer mesh through Γ. A hybrid's is for the r²SCAN+rVV10 structure, as PBEsol's gap there plus the hybrid's change from it on a coarse mesh. The dielectric-dependent hybrid is PBE0 with its share of exact exchange set to 1 over PBEsol's mean optical permittivity there. In r²SCAN+rVV10 the force on an atom of Zn has a numerical ripple as it crosses the real-space grid. That was measured by sliding the whole crystal rigidly, at one k-point, and taken off the force constants, though some of it remains in the structure and in the values in a field. ", "definitions": "Permittivities are relative and at fixed strain, for one domain with classical ions at 0 K, and have no part from moving walls, hopping defects or carriers. a, b and c are the conventional axes of the ideal rutile structure, as this cell deforms them. Where it shears them, values along a, b and c are along the three perpendicular directions that lie nearest to them. A mean is a third of the trace. A numerical range is for every force constant being 0.1 eV/Å² stiffer or softer, and a permittivity is given as over a value where a direction that carries a dipole is too flat to resolve. The permittivity between two fields is the change in electric displacement over the change in field, each applied to the relaxed cell. An axis's soft mode is the lowest transverse vibration that gives at least a tenth of the ions' permittivity along it, or else the one that gives most. Where several give about a tenth, a slight change in the forces can change which that is. A negative frequency is an imaginary one. A polar distortion is one that allows a polarisation which the ions on their ideal sites wouldn't, and may be only a dopant's off-centring. Shifts are from the nearest ideal sites, less the anions' mean shift. Their polarisation has no part from the electrons, and includes that of the atoms that move around a dopant or vacancy, which isn't ferroelectricity. Space groups hold within 0.012 Å, and coordinations are Hoppe's effective ones. A cell's framework is the bonds of the cations on Ti's sites, up to 1.3 times each one's mean length. The cell counts as its phase while it keeps most of the ideal framework's bonds, gains few others, and keeps roughly its shape, so it may be tilted, distorted, or rebuilt around a dopant.", "known_errors": ["Against measurements, where the first method is judged by marks that were set beforehand. In these checks alone, a cell with any polar distortion counts as having a 1/ε of 0, since none of the measured crystals is ferroelectric.", "1/ε of rutile, anatase, SnO₂ and GeO₂ at room temperature, in r²SCAN+rVV10, PBEsol and the LDA: 7 values are off by a mean 27%, 31% and 21%, or with signs −23%, −31% and −19% (mark 20%). That misses.", "1/ε of rutile, titanates and BaZrO₃ under 50 K, in r²SCAN+rVV10, PBEsol and the LDA: 6 values are off by a mean 32%, 49% and 31%, or with signs −27%, −49% and −2.7% (mark 20%). That misses.", "1/ε between undoped oxides or their axes, in r²SCAN+rVV10, PBEsol and the LDA: 20 changes are off by 23%, 24% and 26% of their mean size (mark 50%); the sign is right in 20, 20 and 20 of 20 (mark 80%). That passes. Scored again afterwards, with each polar cell's own permittivity: 20 changes are off by 24%, 26% and 26% of their mean size; the sign is right in 20, 19 and 20 of 20.", "1/ε with doping or alloying, in rutile, perovskites and MgO, where Al in rutile has only a sign, in r²SCAN+rVV10, PBEsol and the LDA: 7 changes are off by 132%, 122% and 136% of their mean size (mark 50%); the sign is right in 8, 5 and 7 of 10 (mark 80%). That misses. Scored again afterwards, with each polar cell's own permittivity: 7 changes are off by 62%, 72% and 63% of their mean size; the sign is right in 8, 6 and 7 of 10.", "SrTiO₃'s permittivity between ±1 MV/cm at room temperature, from a fit that is probably extrapolated, and which of two directions in rutile a field lowers more, in r²SCAN+rVV10, PBEsol and the LDA: 1 value is off by 39%, 54% and 17%, or with signs 39%, 54% and 17% (mark 30%); the sign is right in 1, 1 and 1 of 1 (mark 100%). That misses.", "Undoped oxides' soft modes at room temperature, in r²SCAN+rVV10, PBEsol and the LDA: 11 values are off by a mean 17%, 27% and 15%, or with signs −14%, −27% and −9% (mark 15%). That misses.", "Undoped oxides' lattice constants at room temperature, in r²SCAN+rVV10, PBEsol and the LDA: 12 values are off by a mean 0.2%, 0.3% and 1.2%, or with signs −0.2%, −0.3% and −1.2% (mark 0.5%). That passes.", "Undoped oxides' optical permittivity, which for the first method is PBEsol's on its structure, in r²SCAN+rVV10, PBEsol and the LDA: 7 values are off by a mean 15%, 16% and 15%, or with signs 15%, 16% and 15% (mark 10%). That misses.", "Undoped oxides' gaps, mostly optical ones, in HSE06, the dielectric-dependent hybrid, r²SCAN+rVV10, PBEsol and the LDA: 18 values are off by a mean 8%, 6%, 29%, 42% and 40%, or with signs −2.6%, 3.0%, −29%, −42% and −40% (mark 10%); 11 changes are off by 38%, 20%, 38%, 48% and 43% of their mean size (mark 50%); the sign is right in 10, 11, 10, 9 and 10 of 11 (mark 80%). That passes.", "Undoped rutile TiO₂ is much too soft here. Its permittivity in r²SCAN+rVV10 is about 270 along a and 440 along c, against a measured 90 and 167 at room temperature, and 115 and 251 at 4 K (Samara and Peercy). So it probably turns polar too readily with strain or dopants. In PBEsol even the stress-free crystal distorts, by its vibration at (½, ½, ¼), which the real one doesn't.", "A ferroelectric cell's permittivity is that of one frozen domain. So a dopant or strain that makes it more polar can lower it here, and yet raise it at room temperature, by bringing the Curie point nearer. No such permittivity has a check against measurements.", "A finer k-mesh moved a soft mode's force constant by up to 0.1 eV/Å² in rutile, anatase and SrTiO₃, which is about 3% of a permittivity of 100, and 30% of one of 1,000. Equivalent axes can differ by as much. Four cases were repeated whole on finer meshes, which moved their gaps by under 1%.", "In the first 63 repeats in Quantum ESPRESSO, with other potentials, PBEsol's 1/ε differed by a median 3%. Soft crystals differed more: KTaO₃'s permittivity was about 330 here and 2,500 there, and BaO's 109 and 75.", "A doped cell is one arrangement, and not an average over them. So the arrangement, and the cell's shape, can decide the sign of a change, and of a trend with the share.", "The learned potential slightly favours polar forms. Of the first 135 cells that were searched again from another seed, two ended lower, by 1 and 4 meV per formula unit. "], "doubts": ["Some of these results are doubtful; see the notes after them."], "static_permittivity_along_a_b_c": {"r²SCAN+rVV10": [163, 105, 121], "PBEsol": [35.9, 38.0, 49.7], "LDA": [125, 83.1, 109]}, "mean_static_permittivity": {"r²SCAN+rVV10": 130, "PBEsol": 41.2, "LDA": 106}, "principal_static_permittivities": {"r²SCAN+rVV10": [63.2, 94.5, 232], "PBEsol": [14.1, 49.4, 60.1], "LDA": [82.4, 109, 125]}, "optical_permittivity_along_a_b_c": {"PBEsol on the r²SCAN+rVV10 structure": [6.6, 6.62, 7.54], "PBEsol": [5.41, 5.76, 6.61], "LDA": [6.81, 6.85, 7.74]}, "along each form's most polarisable axis (a in r²SCAN+rVV10 and the LDA, by r²SCAN+rVV10's values; c in PBEsol)": {"static_permittivity's_numerical_range": {"r²SCAN+rVV10": [138, 266], "PBEsol": [48.3, 51.8], "LDA": [115, 137]}, "permittivity_between_fields_of_±1_MV_per_cm": {"r²SCAN+rVV10": 187, "PBEsol": 49.7, "LDA": 125}, "polarisation_gained_in_each_field_uC_per_cm2": {"r²SCAN+rVV10": [23.12, 9.8], "PBEsol": [4.26, 4.37], "LDA": [10.42, 11.47]}, "energy_stored_in_each_field_J_per_cm3": {"r²SCAN+rVV10": [11.9, 4.47], "PBEsol": [2.12, 2.18], "LDA": [5.04, 5.86]}}, "soft_mode_along_a_b_c_per_cm": {"r²SCAN+rVV10": [29, 111, 29], "PBEsol": [147, 147, 241], "LDA": [64, 154, 60]}, "its_share_of_the_ions'_permittivity": {"r²SCAN+rVV10": [0.26, 0.18, 0.25], "PBEsol": [0.16, 0.11, 0.13], "LDA": [0.43, 0.32, 0.19]}, "the_cell's_lowest_and_highest_optical_vibration_per_cm": {"PBEsol": [48, 822]}, "gap_eV": {"r²SCAN+rVV10": 2.41, "PBEsol": 2.44, "LDA": 2.04, "HSE06": 3.65, "dielectric-dependent hybrid": 3.4}, "dielectric-dependent_hybrid's_share_of_exact_exchange": 0.145, "space_group": {"r²SCAN+rVV10": "P1, with a polar distortion", "PBEsol": "P1, with a polar distortion", "LDA": "Cm, whose arrangement is itself polar"}, "a_b_c_A": {"r²SCAN+rVV10": [4.615, 4.786, 2.955], "PBEsol": [4.902, 5.014, 2.888], "LDA": [4.556, 4.704, 2.945]}, "angles_deg": {"r²SCAN+rVV10": [90.3, 89.8, 90.1], "PBEsol": [89.5, 89.9, 82.8], "LDA": [90.0, 90.0, 90.8]}, "volume_per_formula_unit_A3": {"r²SCAN+rVV10": 32.63, "PBEsol": 35.21, "LDA": 31.55}, "mean_polar_shift_of_Ti_along_a_b_c_A": {"r²SCAN+rVV10": [0.051, 0.025, 0.021], "PBEsol": [0.059, 0.062, -0.017], "LDA": [0.062, -0.077, 0.0]}, "polarisation_of_the_ions'_shifts_by_formal_charges_uC_per_cm2": {"r²SCAN+rVV10": 6.4, "PBEsol": 9.0, "LDA": 12.0}, "what_explains_them_in_r²SCAN+rVV10": {"by_element": {"Ti": {"mean_bond_A": 1.945, "shortest_bond_A": 1.818, "coordination": 5.5, "largest_shift_A": 0.23, "mean_PBEsol_born_charge_along_a_b_c_e": [5.68, 5.83, 6.79]}, "Zn": {"mean_bond_A": 2.0, "shortest_bond_A": 1.899, "coordination": 4.6, "largest_shift_A": 0.47, "mean_PBEsol_born_charge_along_a_b_c_e": [2.33, 2.36, 2.65]}, "O": {"largest_shift_A": 0.22, "mean_PBEsol_born_charge_along_a_b_c_e": [-2.78, -2.85, -3.3]}}, "framework's_bonds": {"ideal": 48, "lost": 0, "new": 0}, "valence_edge": {"over_the_mean_potential_at_the_oxygen_cores_eV": 122.79, "elements'_shares": {"O": 0.85, "Zn": 0.11}}, "conduction_edge": {"over_the_mean_potential_at_the_oxygen_cores_eV": 125.19, "elements'_shares": {"Ti": 0.93, "O": 0.06}}}, "changes": {"from": "rutile TiO₂, stress-free", "1000 over the mean static permittivity": {"r²SCAN+rVV10": 4.6, "PBEsol": 22.1, "LDA": 5.4, "methods_agree_on_the_sign": "yes"}, "the permittivity between fields of ±1 MV/cm along the most polarisable axis": {"r²SCAN+rVV10": -117.0, "PBEsol": -365.3, "LDA": -147.0, "methods_agree_on_the_sign": "yes"}, "the gap, in eV": {"r²SCAN+rVV10": 0.2, "PBEsol": 0.57, "LDA": 0.2, "HSE06": 0.25, "dielectric-dependent hybrid": 0.4, "methods_agree_on_the_sign": "yes"}}, "wholly_in_r²SCAN+rVV10": {"no_result": "The runs in finite fields, for r²SCAN+rVV10's own optical permittivity and Born charges, hadn't converged, since those charges were far from adding up to zero."}, "r²SCAN+rVV10_structure": {"cell_A": [[4.61, 4.785, -0.003], [4.619, -4.787, 0.018], [-4.624, 0.014, -5.918]], "fractional_positions": {"Ti": "0.3901 0.9061 0.7611; 0.1051 0.6196 0.2296; 0.8726 0.3506 0.7447; 0.6408 0.1242 0.2496; 0.0233 0.0015 0.0085; 0.7843 0.7562 0.5001; 0.4855 0.5202 0.9908", "Zn": "0.2163 0.1903 0.5005; 0.4651 0.4853 0.4943", "O": "0.3776 0.1889 0.7833; 0.3981 0.5851 0.7612; 0.0615 0.7501 0.5004; 0.4430 0.7783 0.5036; 0.1351 0.3246 0.2358; 0.0958 0.9039 0.2205; 0.1933 0.5149 0.9960; 0.8947 0.0736 0.7514; 0.8531 0.6831 0.7391; 0.5601 0.2220 0.5020; 0.9363 0.2628 0.5018; 0.6156 0.4403 0.2688; 0.3091 0.9904 0.0057; 0.6994 0.0198 0.0058; 0.6428 0.8228 0.2501; 0.8011 0.4854 0.9952"}}, "notes_on_the_results": {"doubts": ["The rutile cell ends in another form in PBEsol than in r²SCAN+rVV10 and the LDA, so their values are for different structures, in which some distances differ by about 0.9 Å or more, even at one volume.", "The functionals end in different forms of the rutile cell, whose framework's bonds number 48 in r²SCAN+rVV10, 44 in PBEsol and 48 in the LDA.", "In r²SCAN+rVV10 a vibration that carries a dipole is so soft that the static permittivity along each form's most polarisable axis (a in r²SCAN+rVV10 and the LDA, by r²SCAN+rVV10's values; c in PBEsol) is uncertain by more than 20%.", "The functionals differ more than twofold on the static permittivity along each form's most polarisable axis (a in r²SCAN+rVV10 and the LDA, by r²SCAN+rVV10's values; c in PBEsol).", "The functionals end in different space groups, which adds to their differences.", "In r²SCAN+rVV10 a field of 1 MV/cm polarises it over 50% more than its static permittivity would, so it's probably driven into or near another form, and may not come back.", "In r²SCAN+rVV10 and PBEsol the cell is polar, so its permittivity may be a frozen ferroelectric's, and far from that at room temperature."]}, "run_times": ["a search with the learned potential PET-MAD, 2 runs (25 atoms): 133 to 219 s each on 16 vCPUs (AMD EPYC).", "PBEsol relaxation in VASP, 10 runs (25 atoms): 162 to 1,271 s each on 16 vCPUs (AMD EPYC, Intel Xeon).", "PBEsol forces on displaced atoms in VASP, 30 runs (25 atoms): 797 to 1,974 s each on 16 vCPUs (AMD EPYC, Intel Xeon).", "r²SCAN+rVV10 relaxation in VASP, 15 runs (25 atoms): 1,056 to 2,801 s each on 16 vCPUs (AMD EPYC, Intel Xeon).", "PBEsol permittivity and Born charges by perturbation theory in VASP, 4 runs (25 atoms): 564 to 1,562 s each on 16 vCPUs (AMD EPYC).", "r²SCAN+rVV10 forces on displaced atoms in VASP, 28 runs (25 atoms): 578 to 1,669 s each on 16 vCPUs (AMD EPYC, Intel Xeon).", "r²SCAN+rVV10 forces on a crystal that slides across the grid in VASP, 9 runs (25 atoms): 257 to 1,695 s each on 16 vCPUs (AMD EPYC, Intel Xeon).", "LDA relaxation in VASP, 6 runs (25 atoms): 325 to 1,241 s each on 16 vCPUs (AMD EPYC, Intel Xeon).", "LDA forces on displaced atoms in VASP, 14 runs (25 atoms): 116 to 1,465 s each on 16 vCPUs (AMD EPYC, Intel Xeon).", "r²SCAN+rVV10 relaxation under constant forces in VASP, 8 runs (25 atoms): 810 to 2,303 s each on 16 vCPUs (AMD EPYC, Intel Xeon).", "r²SCAN+rVV10 levels on a fine mesh in VASP (25 atoms): 570 s on 16 vCPUs (AMD EPYC).", "PBEsol relaxation under constant forces in VASP, 2 runs (25 atoms): 298 to 325 s each on 16 vCPUs (AMD EPYC).", "PBEsol levels on a fine mesh in VASP, 3 runs (25 atoms): 264 to 352 s each on 16 vCPUs (AMD EPYC).", "LDA permittivity and Born charges by perturbation theory in VASP (25 atoms): 1,608 s on 16 vCPUs (AMD EPYC).", "LDA relaxation under constant forces in VASP, 2 runs (25 atoms): 388 to 557 s each on 16 vCPUs (AMD EPYC).", "LDA levels on a fine mesh in VASP (25 atoms): 177 s on 16 vCPUs (AMD EPYC).", "HSE06 single point in VASP, 2 runs (25 atoms): 670 to 983 s each on 32 vCPUs (AMD EPYC).", "dielectric-dependent hybrid single point in VASP (25 atoms): 560 s on 32 vCPUs (AMD EPYC).", "r²SCAN+rVV10 permittivity and Born charges in finite fields in VASP (25 atoms): 1,953 s on 32 vCPUs (Intel Xeon)."]}